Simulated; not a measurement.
{"molecule": "Mn(CF3)(CO)5", "what": "How pentacarbonyl(trifluoromethyl)manganese ionises, takes up an electron and breaks into ions, in the gas", "formula": "C6F3MnO5", "ligands": {"CF3": "trifluoromethyl", "CO": "carbonyl"}, "about": "Each species is calculated as one molecule in vacuum, in its lowest form found. Molecules are chosen to fill series, and some have never been made.", "series": ["The ions of Mn(CO)5X, in the gas", "Ions by the loss of X from Mn(CO)5X, in the gas", "Ions by the loss of CO from Mn(CO)5X, in the gas"], "method": {"program": "PySCF 2.15.1, with density fitting. Our own code converges most of its orbitals, by direct minimisation, moves the atoms, and does some of its sums in a faster order.", "structures": "Relaxed in ωB97X-D3(BJ) and def2-TZVP (def2-SVP on C and H past 12 atoms), with core potentials beyond Kr, and with diffuse s and p functions for an anion. Differences of its forces gave the harmonic vibrations. Hirshfeld's charges and spins rest on spherical, spin-restricted Hartree–Fock atoms in their ground configurations, with fractional fillings.", "search": "A neutral's shapes, conformers and spins were searched with the learned potential OrbMol-v2, and then with DFT. Each ion was relaxed in its likely spins, first in def2-SVP, from the neutral's structure, from forms that the potential proposed and, with up to 8 atoms, from stretched and bent ones. It's the lowest form that any start reached, even if its bonds changed. Other isomers weren't searched for, and may lie lower. For Mn(CF3)(CO)5⁻ and Mn(CF3)(CO)4⁺, a low form with other bonds that the search had passed over was then tried in ωB97M-V. Whatever its spin, such a further form is given only if, with the shared terms, it's over 0.05 eV below the first in ωB97M-V, and below it in another functional too.", "energies": "Differences of single points on those structures, with all electrons and scalar relativity (X2C), in x2c-TZVPPall with diffuse s, p and d functions (on H, x2c-TZVPall with a diffuse s). Each electronic state is the lowest found in ωB97X-D3(BJ), and the other methods start from it. Open shells are unrestricted, and so is a singlet where that was found to lower it. The main method is ωB97M-V, whose VV10 term is added after convergence, and B2GP-PLYP is a double hybrid. Each species has the spin that is lowest in ωB97M-V, unless all three other functionals put another lower. PBE0, and r²SCAN more so, tend to spread a hole or an extra electron too widely, which makes such ions too stable. An anion counts only if it holds its electron, in ωB97M-V and at its own structure, since the energy of one that doesn't depends on the basis.", "shared_terms": "Every method's value includes the same spin–orbit shift, from two-component X2C with Boettger's screening, in a split-valence basis, with 30% exact and 70% non-collinear Slater exchange, whose spin part is scaled where a transition metal's spin would otherwise change. In tests that scaling itself lowered a state by up to 0.14 eV (2% of an ionisation energy), and which states had it isn't recorded. The shift can also miss much of a degenerate level's lowering, which matters most in small radicals of heavy metals. Adiabatic values and thresholds are for 0 K, with the same unscaled zero-point energies. Vertical ones have none. An affinity is positive where the anion lies below the neutral.", "neutrals_whose_search_was_refined_in_PBE0-D3(BJ)_in_dft": ["Mn(CF3)(CO)5", "Mn(CO)5", "CF3", "Mn(CF3)(CO)4", "CO"]}, "checks_against_measurements": ["On 24 measured vertical ionisation energies of transition metals' compounds (d⁰ and d¹⁰ halides and oxides, metallocenes and two carbonyls), ωB97M-V is off by a mean of 0.22 eV (2.3%), which passes the limit of 5% that was set beforehand, as do its trends. It had no case like this one, so this counts as unchecked.", "On 23 measured adiabatic ionisation energies of transition metals' compounds (small oxides, carbonyls, Cp compounds and three monofluorides), ωB97M-V is off by a mean of 0.22 eV (2.9%), which passes the limit of 5% that was set beforehand, as do its trends. It had no case like this one, so this counts as unchecked.", "On 36 measured adiabatic electron affinities of transition metals' compounds (mostly oxides and carbonyls, with only two halides), ωB97M-V is off by a mean of 0.20 eV (9.8%), which passes the limit of 12% that was set beforehand, as do its trends. It had no case like this one, so this counts as unchecked.", "On 14 measured vertical detachment energies (two thirds of them of metal halides' closed-shell anions), ωB97M-V is off by a mean of 0.13 eV (2.7%), but that is too few to judge. It gave no value for 1 more. Its mean signed error is -2.0%, and its largest is 0.22 eV. Its differences between related molecules are 17% off, and 5 of the 5 that are clearly not zero have the right sign. The other methods' mean errors are PBE0-D3(BJ) 11.1% on 14, r²SCAN-D4 15.0% on 14, B2GP-PLYP-D3(BJ) 5.4% on 14, CCSD(T) 1.2% on 14.", "On 16 measured thresholds of dissociative ionisation (of halomethanes, three hydrides and three carbonyls), ωB97M-V is off by a mean of 0.25 eV (2.1%), which passes the limit of 3% that was set beforehand, as do its trends. It had no case like this one, so this counts as unchecked.", "Vertical affinities and the other thresholds have no check of their own."], "check_of_the_search": "120 of these molecules, of up to 25 atoms, were drawn at random and calculated again from other starts, with twice the search. Of 63 main-group ones, 59 kept their ionisation energies and adiabatic affinity within 0.05 eV (about 0.5% of an ionisation energy), and in 1 a value changed by over 0.2 eV or only one search found the ion. Of 57 with a transition metal, 54 kept their ionisation energies and adiabatic affinity within 0.05 eV (about 0.5% of an ionisation energy), and in none a value changed by over 0.2 eV or only one search found the ion.", "check_in_a_second_code": "Psi4 1.11 repeated ωB97M-V's single points for 56 small molecules drawn at random, from its own first guess and with no search for the electronic state. Of 99 adiabatic ionisation energies and affinities, 88 agree within 0.02 eV (about 0.2% of an ionisation energy, or 1% of an affinity), and 9 differ by over 0.1 eV. In 8 of those Psi4's total energies are the higher, as they would be if it stopped in a higher state. The median difference is 0.3 meV. ", "doubts": ["Some of these results are doubtful; see the notes after them."], "ionisation": {"vertical_ionisation_energy": {"eV": {"ωB97M-V": 9.08, "PBE0-D3(BJ)": 9.22, "r²SCAN-D4": 9.42, "B2GP-PLYP-D3(BJ)": 10.08}, "agreement": "They agree on its sign, and span 1.00 eV (11% of ωB97M-V's).", "of_which_eV": {"spin–orbit": 0.0}}, "adiabatic_ionisation_energy": {"eV": {"ωB97M-V": 8.49, "PBE0-D3(BJ)": 8.85, "r²SCAN-D4": 9.2, "B2GP-PLYP-D3(BJ)": 9.96}, "agreement": "They agree on its sign, and span 1.47 eV (17% of ωB97M-V's).", "of_which_eV": {"zero-point": -0.06, "spin–orbit": 0.0}}, "the_ion's_relaxation_from_the_neutral's_structure_in_ωB97M-V_eV": -0.52, "the_orbital_that_is_emptied_in_ωB97M-V": {"percent_on": {"Mn 3d": 77, "O 2p": 12, "C 2p": 8}, "rms_radius_Å": 1.4, "without_that_electron_it_is_a": "doublet"}}, "attachment": {"adiabatic_electron_affinity": {"the_ion_is": "loosely held pieces", "eV": {"ωB97M-V": 0.99, "PBE0-D3(BJ)": 1.17, "r²SCAN-D4": 1.25, "B2GP-PLYP-D3(BJ)": 1.4}, "agreement": "They agree on its sign, and span 0.41 eV (41% of ωB97M-V's).", "of_which_eV": {"zero-point": 0.13, "spin–orbit": 0.0}}, "anion's_vertical_detachment_energy": {"the_ion_is": "loosely held pieces", "eV": {"ωB97M-V": 2.76, "PBE0-D3(BJ)": 3.06, "r²SCAN-D4": 3.19, "B2GP-PLYP-D3(BJ)": 3.44}, "agreement": "They agree on its sign, and span 0.68 eV (25% of ωB97M-V's).", "of_which_eV": {"spin–orbit": 0.0}}, "the_extra_electron's_orbital_in_the_relaxed_anion_in_ωB97M-V": {"percent_on": {"Mn 3d": 45, "C 2p": 28, "O 2p": 14, "C 2s": 6, "beyond the free atoms' filled and partly filled shells": 5}, "rms_radius_Å": 1.8, "without_that_electron_it_is_a": "singlet"}, "notes": ["At the neutral's structure, Mn(CF3)(CO)5⁻ isn't bound in these calculations, so no vertical affinity is given.", "Mn(CF3)(CO)5⁻ has 1 stretched or broken Mn–C bond (3.19 Å). Without the long bond, its pieces are C5F3MnO4 (Hirshfeld charge -0.97) and CO (Hirshfeld charge -0.03).", "A spectrum is unlikely to show the adiabatic value, since that form is so unlike the neutral, and a barrier may lie between them.", "In ωB97M-V a doublet form of Mn(CF3)(CO)5⁻ with the neutral's bonds lies 0.17 eV higher at 0 K, and gives an affinity of 0.82 eV.", "With its dipole of 3.7 D in ωB97M-V, the neutral may hold an electron very weakly at its own structure, farther out than these bases reach."]}, "breaking": {"a_threshold_is": "The least energy that an electron has to bring, for two parts at rest in their lowest forms. An ion can appear later than that, since no barrier or rate of breaking is calculated, and attachment happens only at the molecule's resonances, which aren't calculated either. A negative threshold means that the step gives out energy. To break a bond into neutrals or an ion pair, an electron usually has to excite the molecule first, which can take several eV more than the energy given. Only the breaks that are listed were calculated, and another, such as one within a ligand or the loss of H2 or HX, may need less.", "breaks": [{"parts": [{"species": "Mn(CO)5", "name": "pentacarbonylmanganese", "spins": {"Mn(CO)5": "doublet", "Mn(CO)5⁺": "singlet", "Mn(CO)5⁻": "singlet"}, "in_ωB97M-V_eV": {"adiabatic ionisation energy": 7.08, "adiabatic electron affinity": 2.24}}, {"species": "CF3", "name": "trifluoromethyl radical", "spins": {"CF3": "doublet", "CF3⁺": "singlet", "CF3⁻": "singlet"}, "in_ωB97M-V_eV": {"adiabatic ionisation energy": 8.91, "adiabatic electron affinity": 1.84}}], "thresholds": [{"bond dissociation energy at 0 K": "Mn(CF3)(CO)5 → Mn(CO)5 + CF3", "eV": {"ωB97M-V": 2.68, "PBE0-D3(BJ)": 2.17, "r²SCAN-D4": 2.22, "B2GP-PLYP-D3(BJ)": 1.94}, "agreement": "They agree on its sign, and span 0.74 eV (28% of ωB97M-V's).", "of_which_eV": {"zero-point": -0.07, "spin–orbit": 0.0}}, {"dissociative ionisation": "e⁻ + Mn(CF3)(CO)5 → Mn(CO)5⁺ + CF3 + 2 e⁻", "eV": {"ωB97M-V": 9.76, "PBE0-D3(BJ)": 9.75, "r²SCAN-D4": 10.13, "B2GP-PLYP-D3(BJ)": 10.42}, "agreement": "They agree on its sign, and span 0.67 eV (7% of ωB97M-V's).", "of_which_eV": {"zero-point": -0.07, "spin–orbit": 0.0}, "dissociation_energy_of_Mn(CF3)(CO)5⁺_into_these_in_ωB97M-V_eV": 1.27}, {"dissociative ionisation": "e⁻ + Mn(CF3)(CO)5 → Mn(CO)5 + CF3⁺ + 2 e⁻", "eV": {"ωB97M-V": 11.59, "PBE0-D3(BJ)": 11.26, "r²SCAN-D4": 11.34, "B2GP-PLYP-D3(BJ)": 11.01}, "agreement": "They agree on its sign, and span 0.58 eV (5% of ωB97M-V's).", "of_which_eV": {"zero-point": -0.01, "spin–orbit": 0.0}, "dissociation_energy_of_Mn(CF3)(CO)5⁺_into_these_in_ωB97M-V_eV": 3.1}, {"dissociative attachment": "e⁻ + Mn(CF3)(CO)5 → Mn(CO)5⁻ + CF3", "eV": {"ωB97M-V": 0.45, "PBE0-D3(BJ)": -0.33, "r²SCAN-D4": -0.54, "B2GP-PLYP-D3(BJ)": -1.73}, "agreement": "They disagree on its sign, and span 2.18 eV (484% of ωB97M-V's).", "of_which_eV": {"zero-point": -0.07, "spin–orbit": 0.0}, "dissociation_energy_of_Mn(CF3)(CO)5⁻_into_these_in_ωB97M-V_eV": 1.44}, {"dissociative attachment": "e⁻ + Mn(CF3)(CO)5 → Mn(CO)5 + CF3⁻", "eV": {"ωB97M-V": 0.85, "PBE0-D3(BJ)": 0.68, "r²SCAN-D4": 0.71, "B2GP-PLYP-D3(BJ)": 0.28}, "agreement": "They agree on its sign, and span 0.57 eV (67% of ωB97M-V's).", "of_which_eV": {"zero-point": -0.15, "spin–orbit": 0.0}, "dissociation_energy_of_Mn(CF3)(CO)5⁻_into_these_in_ωB97M-V_eV": 1.84}, {"ion pair": "e⁻ + Mn(CF3)(CO)5 → Mn(CO)5⁺ + CF3⁻ + e⁻", "eV": {"ωB97M-V": 7.93, "PBE0-D3(BJ)": 8.26, "r²SCAN-D4": 8.62, "B2GP-PLYP-D3(BJ)": 8.77}, "agreement": "They agree on its sign, and span 0.84 eV (11% of ωB97M-V's).", "of_which_eV": {"zero-point": -0.15, "spin–orbit": 0.0}}]}, {"parts": [{"species": "Mn(CF3)(CO)4", "name": "tetracarbonyl(trifluoromethyl)manganese", "spins": {"Mn(CF3)(CO)4": "singlet", "Mn(CF3)(CO)4⁺": "doublet", "Mn(CF3)(CO)4⁻": "doublet"}, "in_ωB97M-V_eV": {"adiabatic ionisation energy": 8.23, "adiabatic electron affinity": 2.3}}, {"species": "CO", "name": "carbon monoxide", "spins": {"CO": "singlet", "CO⁺": "doublet"}, "in_ωB97M-V_eV": {"adiabatic ionisation energy": 14.21}, "notes": ["No form of CO⁻ was found that holds its electron and lies less than 1 eV above CO, in ωB97X-D3(BJ) and without zero-point energy."]}], "thresholds": [{"bond dissociation energy at 0 K": "Mn(CF3)(CO)5 → Mn(CF3)(CO)4 + CO", "eV": {"ωB97M-V": 1.4, "PBE0-D3(BJ)": 1.57, "r²SCAN-D4": 1.67, "B2GP-PLYP-D3(BJ)": 1.79}, "agreement": "They agree on its sign, and span 0.39 eV (28% of ωB97M-V's).", "of_which_eV": {"zero-point": -0.12, "spin–orbit": 0.0}}, {"dissociative ionisation": "e⁻ + Mn(CF3)(CO)5 → Mn(CF3)(CO)4⁺ + CO + 2 e⁻", "eV": {"ωB97M-V": 9.63, "PBE0-D3(BJ)": 10.1, "r²SCAN-D4": 10.55, "B2GP-PLYP-D3(BJ)": 11.26}, "agreement": "They agree on its sign, and span 1.63 eV (17% of ωB97M-V's).", "of_which_eV": {"zero-point": -0.13, "spin–orbit": 0.0}, "dissociation_energy_of_Mn(CF3)(CO)5⁺_into_these_in_ωB97M-V_eV": 1.13}, {"dissociative ionisation": "e⁻ + Mn(CF3)(CO)5 → Mn(CF3)(CO)4 + CO⁺ + 2 e⁻", "eV": {"ωB97M-V": 15.61, "PBE0-D3(BJ)": 15.55, "r²SCAN-D4": 15.5, "B2GP-PLYP-D3(BJ)": 15.82}, "agreement": "They agree on its sign, and span 0.32 eV (2% of ωB97M-V's).", "of_which_eV": {"zero-point": -0.11, "spin–orbit": 0.0}, "dissociation_energy_of_Mn(CF3)(CO)5⁺_into_these_in_ωB97M-V_eV": 7.12}, {"dissociative attachment": "e⁻ + Mn(CF3)(CO)5 → Mn(CF3)(CO)4⁻ + CO", "eV": {"ωB97M-V": -0.9, "PBE0-D3(BJ)": -1.06, "r²SCAN-D4": -1.12, "B2GP-PLYP-D3(BJ)": -1.27}, "agreement": "They agree on its sign, and span 0.37 eV (41% of ωB97M-V's).", "of_which_eV": {"zero-point": -0.15, "spin–orbit": 0.0}, "dissociation_energy_of_Mn(CF3)(CO)5⁻_into_these_in_ωB97M-V_eV": 0.09}, {"ion pair": "e⁻ + Mn(CF3)(CO)5 → Mn(CF3)(CO)4⁻ + CO⁺ + e⁻", "eV": {"ωB97M-V": 13.31, "PBE0-D3(BJ)": 12.92, "r²SCAN-D4": 12.71, "B2GP-PLYP-D3(BJ)": 12.75}, "agreement": "They agree on its sign, and span 0.60 eV (5% of ωB97M-V's).", "of_which_eV": {"zero-point": -0.15, "spin–orbit": 0.0}}]}], "notes": ["In ωB97M-V the lowest dissociative ionisation here is e⁻ + Mn(CF3)(CO)5 → Mn(CF3)(CO)4⁺ + CO + 2 e⁻, at 9.63 eV. Another is lower in PBE0-D3(BJ), r²SCAN-D4 and B2GP-PLYP-D3(BJ).", "In ωB97M-V the lowest dissociative attachment here is e⁻ + Mn(CF3)(CO)5 → Mn(CF3)(CO)4⁻ + CO, at -0.90 eV. Another is lower in B2GP-PLYP-D3(BJ)."]}, "structures": [{"species": "Mn(CF3)(CO)5", "spin": "singlet", "in_ωB97X-D3(BJ)": {"parts": [{"part": "Mn", "count": 1, "Hirshfeld_charge_e": -0.06}, {"part": "CF3", "count": 1, "distances_Å": {"Mn–C": 2.077}, "Hirshfeld_charge_e": -0.26}, {"part": "CO", "count": 4, "distances_Å": {"Mn–C": 1.875}, "Hirshfeld_charge_e": 0.07}, {"part": "CO", "count": 1, "distances_Å": {"Mn–C": 1.854}, "Hirshfeld_charge_e": 0.02}], "angles_degrees": {"C–Mn–C": [85, 86, 88, 89, 90, 91, 93, 174, 178]}, "zero_point_energy_eV": 1.567, "atoms_Å": "Mn 0.000 0.000 0.000; F -0.769 2.764 -0.495; C -1.357 1.563 -0.173; F -2.063 1.833 0.971; F -2.316 1.390 -1.136; C -1.118 -1.040 -1.087; O -1.794 -1.673 -1.742; C 0.979 1.175 1.084; O 1.562 1.892 1.742; C 1.260 -1.351 0.157; O 2.043 -2.173 0.255; C 0.805 0.714 -1.535; O 1.279 1.148 -2.470; C -0.959 -0.585 1.501; O -1.545 -0.943 2.404"}}, {"species": "Mn(CF3)(CO)5⁺", "spin": "doublet", "⟨S²⟩_in_ωB97M-V": 0.76, "spins_relaxed": ["doublet", "sextet"], "starts_relaxed": {"by the learned potential": 45, "by DFT": 5}, "in_ωB97X-D3(BJ)": {"parts": [{"part": "Mn", "count": 1, "Hirshfeld_charge_e": 0.06, "Hirshfeld_spin": 0.97}, {"part": "CF3", "count": 1, "distances_Å": {"Mn–C": 2.06}, "Hirshfeld_charge_e": -0.11, "Hirshfeld_spin": -0.02}, {"part": "CO", "count": 2, "distances_Å": {"Mn–C": 1.956}, "Hirshfeld_charge_e": 0.2, "Hirshfeld_spin": 0.0}, {"part": "CO", "count": 2, "distances_Å": {"Mn–C": 1.966}, "Hirshfeld_charge_e": 0.21, "Hirshfeld_spin": 0.01}, {"part": "CO", "count": 1, "distances_Å": {"Mn–C": 2.038}, "Hirshfeld_charge_e": 0.23, "Hirshfeld_spin": 0.03}], "angles_degrees": {"C–Mn–C": [84, 86, 89, 90, 92, 93, 94, 174, 176]}, "zero_point_energy_eV": 1.504, "atoms_Å": "Mn 0.000 0.000 0.000; F -0.859 2.733 -0.072; C -1.384 1.502 -0.273; F -2.450 1.395 0.552; F -1.869 1.494 -1.540; C -1.248 -1.124 -1.004; O -1.982 -1.761 -1.566; C 1.116 1.259 1.017; O 1.749 1.987 1.590; C 1.368 -1.506 0.117; O 2.124 -2.333 0.174; C 0.847 0.750 -1.596; O 1.324 1.210 -2.502; C -0.980 -0.594 1.598; O -1.554 -0.929 2.501"}}, {"species": "Mn(CF3)(CO)5⁻", "spin": "doublet", "⟨S²⟩_in_ωB97M-V": 0.76, "starts_relaxed": {"by the learned potential": 20, "by DFT": 4}, "in_ωB97X-D3(BJ)": {"parts": [{"part": "Mn", "count": 1, "Hirshfeld_charge_e": -0.11, "Hirshfeld_spin": 0.62}, {"part": "CF3", "count": 1, "distances_Å": {"Mn–C": 2.06}, "Hirshfeld_charge_e": -0.38, "Hirshfeld_spin": 0.03}, {"part": "CO", "count": 1, "distances_Å": {"Mn–C": 3.187}, "Hirshfeld_charge_e": -0.03, "Hirshfeld_spin": 0.08}, {"part": "CO", "count": 1, "distances_Å": {"Mn–C": 1.8}, "Hirshfeld_charge_e": -0.13, "Hirshfeld_spin": 0.0}, {"part": "CO", "count": 1, "distances_Å": {"Mn–C": 1.807}, "Hirshfeld_charge_e": -0.16, "Hirshfeld_spin": 0.04}, {"part": "CO", "count": 2, "distances_Å": {"Mn–C": 1.838}, "Hirshfeld_charge_e": -0.1, "Hirshfeld_spin": 0.12}], "angles_degrees": {"C–Mn–C": [80, 82, 86, 88, 90, 95, 97, 99, 162, 169, 179]}, "zero_point_energy_eV": 1.435, "atoms_Å": "Mn 0.000 0.000 0.000; F -1.564 2.443 -0.542; C -1.680 1.193 0.043; F -2.201 1.491 1.293; F -2.768 0.635 -0.623; C -1.808 -2.120 -1.546; O -1.829 -1.859 -2.648; C 1.035 1.176 0.888; O 1.699 1.931 1.457; C 1.262 -1.274 -0.219; O 2.073 -2.090 -0.358; C 0.297 0.606 -1.709; O 0.517 0.981 -2.776; C -0.693 -0.917 1.440; O -1.095 -1.497 2.349"}}], "notes_on_the_results": {"doubts": ["ωB97M-V lies 0.78 eV outside the other functionals' range for e⁻ + Mn(CF3)(CO)5 → Mn(CO)5⁻ + CF3 (and over 0.3 eV for the anion's vertical detachment energy, the adiabatic ionisation energy and 4 more thresholds), so the main value is unsure. In smaller compounds of transition metals where it did so, CCSD(T) usually lay towards the others.", "The double hybrid lies 1.18 eV outside the other functionals' range for e⁻ + Mn(CF3)(CO)5 → Mn(CO)5⁻ + CF3 (and over 0.6 eV for the vertical ionisation energy, the adiabatic ionisation energy and 1 more threshold). Either side may be wrong, as where one determinant describes a species badly.", "The quartet of Mn(CF3)(CO)4⁺ lies too close to its doublet to be sure of its spin.", "The sextet of Mn(CF3)(CO)4⁺ lies too close to its doublet to be sure of its spin."]}, "run_times": ["ωB97X-D3(BJ) relaxations of a neutral species, with its vibrations, and its single points in four functionals and with spin–orbit coupling, and its ions at that structure, its Hartree–Fock orbitals and its dipole in small fields, in PySCF, 2 runs (13 to 15 atoms): 1,540 to 1,603 s each on 16 vCPUs (AMD EPYC, Intel Xeon).", "search over the ions' shapes, conformers and spins, with the learned potential OrbMol-v2, 4 runs (4 to 15 atoms): 17 to 116 s each on 4 vCPUs (AMD EPYC).", "ωB97X-D3(BJ) relaxations of a cation, with its vibrations, and its single points in four functionals and with spin–orbit coupling, in PySCF, 2 runs (13 to 15 atoms): 1,923 to 2,631 s each on 16 vCPUs (AMD EPYC, Intel Xeon).", "ωB97X-D3(BJ) relaxations of an anion, with its vibrations, and its single points in four functionals and with spin–orbit coupling, in PySCF, 2 runs (13 to 15 atoms): 2,294 to 6,100 s each on 16 vCPUs (AMD EPYC).", "ωB97X-D3(BJ) relaxations of an anion, with its vibrations, and its single points in four functionals and with spin–orbit coupling, in PySCF, 2 runs (11 to 15 atoms): 3,383 to 4,208 s each on 8 vCPUs (AMD EPYC, Intel Xeon).", "ωB97X-D3(BJ) relaxations of a neutral species, with its vibrations, and its single points in four functionals and with spin–orbit coupling, and its ions at that structure, its Hartree–Fock orbitals and its dipole in small fields, in PySCF (11 atoms): 3,378 s on 8 vCPUs (AMD EPYC).", "ωB97X-D3(BJ) relaxations of a cation, with its vibrations, and its single points in four functionals and with spin–orbit coupling, in PySCF, 2 runs (11 to 13 atoms): 827 to 2,099 s each on 8 vCPUs (AMD EPYC).", "ωB97X-D3(BJ) relaxations of a neutral species, with its vibrations, and its single points in four functionals and with spin–orbit coupling, and its ions at that structure, its Hartree–Fock orbitals and its dipole in small fields, in PySCF, 2 runs (2 to 4 atoms): 21 to 141 s each on 4 vCPUs (AMD EPYC).", "ωB97X-D3(BJ) relaxations of a cation, with its vibrations, and its single points in four functionals and with spin–orbit coupling, in PySCF, 2 runs (2 to 4 atoms): 26 to 104 s each on 4 vCPUs (AMD EPYC).", "ωB97X-D3(BJ) relaxations of an anion, with its vibrations, and its single points in four functionals and with spin–orbit coupling, in PySCF (4 atoms): 121 s on 4 vCPUs (AMD EPYC).", "ωB97X-D3(BJ) relaxations of an anion, in PySCF (2 atoms): 14 s on 4 vCPUs (AMD EPYC)."]}